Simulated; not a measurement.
{"formula": "Cs2RbPdF6", "space_group": "I4/mmm", "property": "relaxed structure and formation energy", "method": {"name": "r²SCAN", "program": "dft", "known_error": "On oxides and halides in our tests, it missed measured formation enthalpies by 0.07 eV per atom and volumes by 1% on average. Its competing phases and elements may have used any of our builds. Put on one zero, their energies agreed within 0.13 meV per atom in nine of ten, but about one magnetic run in fifty ended in another state."}, "notes": ["A learned potential took the relaxation's first steps, and DFT finished it. No distortion of lower symmetry was looked for, except any that an order of spins or orbitals brings, so the crystal may be unstable against one.", "The hull is built from a list of measured and predicted phases of these elements, in the same method. Most of those were relaxed by a learned potential and then loosely by DFT, which in a few left the potential's cell as it was.", "In our tests the cohesive energies of 22 transition metals missed by 0.4 eV per atom on average, and a compound carries its elements' errors in proportion.", "A label such as F1 counts that element's sites, in the structure's order.", "The formation energy is relative to bcc Cs, bcc Rb, fcc Pd (ferromagnetic in r²SCAN, unlike the real metal; the moments lower that metal by about 10 meV per Pd atom) and F₂ molecules.", "The relaxed crystal is itself among the listed phases, one from the Materials Project.", "Its gap is called direct or indirect in the zone of the magnetic cell, which is twice as large as the crystal's primitive cell and folds its bands.", "r²SCAN can choose the wrong magnetic order, or give one to a crystal that really has none."], "caution": "Some of these results are doubtful; see the notes after them.", "values": {"formation_energy_eV_per_atom": -2.473, "energy_above_hull_meV_per_atom": 3, "cohesive_energy_eV_per_atom": 3.62, "band_gap_eV": 1.16, "gap_is_direct": true, "least_direct_gap_eV": 1.16, "density_g_per_cm3": 4.67, "volume_Å3_per_atom": 20.33, "magnetic_order": "antiferromagnetic", "kind_of_order_is_decided_in_this_method": true, "net_moment_μB_per_formula_unit": 0.0, "dimensions_of_bonding": 3, "is_polar": false, "nearest_neighbours_Å": {"Pd–F": 1.96, "Rb–F": 2.63, "Cs–F": 3.26}, "neighbours": {"Cs": "12 F (4 at 3.26 and 8 at 3.35 Å) [CsF₁₂ cuboctahedron]", "Rb": "6 F (4 at 2.63 and 2 at 2.64 Å) [RbF₆ octahedron]", "Pd": "6 F (4 at 1.96 and 2 at 2.18 Å)", "F1": "1 Pd at 2.18 Å, 1 Rb at 2.64 Å and 4 Cs at 3.26 Å", "F2": "1 Pd at 1.96 Å, 1 Rb at 2.63 Å and 4 Cs at 3.35 Å"}, "lowest_mixture_of_other_formulas": [{"formula": "Cs2PdF5", "space_group": "P4/mmm", "share_of_atoms": 0.8, "formation_energy_eV_per_atom": -2.377, "structure_is_from": "Alexandria"}, {"formula": "RbF", "space_group": "Fm-3m", "share_of_atoms": 0.2, "formation_energy_eV_per_atom": -2.87, "structure_is_from": "the Materials Project"}], "energy_above_that_mixture_meV_per_atom": 3}, "measured": ["Measured: density 4.8 g/cm³ (tetragonal, 298 K, X-ray)."], "structure": {"cell": {"a": 6.497, "c": 9.636}, "sites": [["Cs", "4d", 0, 0.5, 0.25], ["Rb", "2a", 0, 0, 0], ["Pd", "2b", 0, 0, 0.5], ["F", "4e", 0, 0, 0.2737], ["F", "8h", 0.2864, 0.2864, 0]], "relaxed_in": "r²SCAN", "before_relaxation": {"source": "a calculated one from the Materials Project", "space_group": "I4/mmm", "cell": {"a": 6.613, "c": 9.836}, "sites": [["Cs", "4d", 0, 0.5, 0.25], ["Rb", "2a", 0, 0, 0], ["Pd", "2b", 0, 0, 0.5], ["F", "4e", 0, 0, 0.2732], ["F", "8h", 0.2859, 0.2859, 0]]}}, "notes_on_the_results": {"notes": ["The lowest orders that were compared lie within 1 meV per magnetic atom of each other, so in this method the crystal would order only below about 10 K, if at all, unless other pairs of spins couple more strongly.", "Learned potentials relaxed some other structures of this formula and put them higher, and DFT didn't calculate them, so one may still be lower. The nearest is in space group Fm-3m, and is estimated to lie about 20 meV per atom higher.", "Without a U, the gap in r²SCAN of a compound with moments on an open d shell can be several times too narrow."]}, "run_times": {"relaxation_and_ground_state": ["r²SCAN single point, 8 runs: from 8 s (10 atoms, 75 k-points, light settings) to 27 s (10 atoms, 6×6×6 k-mesh, spin-polarised) on 4 vCPUs (Intel Xeon), summing to 2.4 min.", "r²SCAN single point, 2 runs (20 atoms, spin-polarised): 9 s (32 k-points, light settings) and 27 s (108 k-points) on 16 vCPUs (Intel Xeon).", "r²SCAN relaxation (10 atoms, 75 k-points, spin-polarised, 5 steps): 23 s on 4 vCPUs (Intel Xeon).", "r²SCAN single point with band energies, 3 runs (20 atoms, 108 k-points, spin-polarised): from 38 s (bands at 15 k-points) to 52 s (bands at 79 k-points) on 16 vCPUs (Intel Xeon), summing to 2.2 min.", "Together these used 56 vCPU-minutes."]}}